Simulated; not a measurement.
{"formula": "FeSi", "space_group": "P2_13", "property": "a calculation that gave no result", "of": {"calculation": "the phonons' Boltzmann equation", "settings": {"functional": "r2SCAN", "temperature": 300, "grain": 100}}, "method": {"name": "the phonons' Boltzmann equation, for the crystal as relaxed in r²SCAN", "program": "dft"}, "notes": ["The remaining notes are on the crystal's structure and ground state.", "r²SCAN can give a metal moments that are too large, or that the real one lacks, and can choose the wrong order."], "caution": "The crystal's structure or ground state is in some doubt; see the notes after the results.", "structure": {"cell": {"a": 4.445}, "sites": [["Fe", "4a", 0.1109, 0.1109, 0.1109], ["Si", "4a", 0.4052, 0.4052, 0.4052]], "relaxed_in": "r²SCAN", "starting_structure": "a calculated one from the Materials Project"}, "ground_state": {"method": "r²SCAN", "program": "dft", "energy_above_hull_meV_per_atom": 0, "magnetic_order": "antiferromagnetic", "kind_of_order_is_decided_in_this_method": false}, "notes_on_the_results": {"notes": ["The conductivity isn't settled, since in 2 of the first 2 pairs of displaced supercells the electrons settled with other magnetic moments than the crystal's at rest. The supercells have other k-points and another smearing than the ground state, which can change a metal's moments too.", "The remaining notes are on the crystal's structure and ground state.", "The magnetic order is undecided, since the lowest states are too close to rank with confidence.", "In its magnetic order, a distortion strains the crystal by up to 1.5% and shifts atoms by up to 0.05 Å, which is averaged out in the structure that is given."]}, "run_times": {"this_calculation": ["Drawing of randomly displaced supercells: 2 s on 4 vCPUs (Intel Xeon).", "r²SCAN single point, with its SCF unconverged, 3 runs (spin-polarised): from 18 min (48 atoms, 36 k-points) to 19 min (80 atoms, 3×3×3 k-mesh) on 16 vCPUs (AMD EPYC), summing to 55 min.", "r²SCAN single point, 3 runs (spin-polarised): from 7.3 min (48 atoms, 36 k-points) to 81 min (80 atoms, 3×3×3 k-mesh) on 32 vCPUs, summing to 2.3 h.", "r²SCAN single point (48 atoms, 36 k-points, spin-polarised): 3.1 min on 16 vCPUs (AMD EPYC).", "Together these used 91 vCPU-hours."]}}